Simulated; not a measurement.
{"formula": "RhSi", "space_group": "P2_1/c", "property": "Seebeck coefficient against doping and temperature", "of": {"carriers": "electrons"}, "method": {"name": "Boltzmann equation at a constant relaxation time, on HSE06's bands with spin–orbit coupling, as our own script fitted them to its levels and r²SCAN's", "program": "The DFT code and BoltzTraP2 26.3.1", "known_error": "In our tests on five undoped semimetals at 300 K, it had the wrong sign in two, and missed the measured coefficients by 8 to 79 μV/K, while it gave another, Fe₂VAl, a false gap of about 1 eV. In later tests with the DFT code on ScAs and WSi₂, whose bands overlap by over 1 eV, it had the right signs, and missed their small coefficients by up to 7 μV/K. Our only test on a doped crystal whose bands overlap by over 0.1 eV in r²SCAN was Cu₃SbSe₄, which is really a semiconductor, and there it missed measured coefficients by up to 370 μV/K."}, "notes": ["BoltzTraP2 interpolated the bands from 635 k-points that symmetry leaves distinct, and misses further points near the edges by about 1 meV.", "Each mass is that of one parabolic band with as many electrons and the same conductivity or Seebeck coefficient. Those are of the electrons alone, and count the undoped crystal's own among them.", "The values without an axis are for grains of all orientations side by side. In so low a symmetry the axes are the conductivity's principal ones, which are found anew at each doping and temperature.", "While one sign of carrier conducts, the coefficient depends on how the relaxation time changes with energy, and not on its length. The second set of values has scattering in proportion to the density of states, which in doped crystals missed measurements by more, nearly always falling short, and sometimes had the wrong sign. Among undoped semimetals it had the measured sign in CoSi, NbP, NbAs, TaAs and ScAs, but on r²SCAN's bands not in Fe₂VAl.", "Doping only moves the Fermi level in the static crystal's bands, which is crude at 10²¹ per cm³. Phonon drag and polarons are left out, and whether the crystal can be so doped or so heated isn't calculated.", "The remaining notes are on the crystal's structure and ground state.", "A real form can lie above another if it is made at high pressure or temperature. DFT can also misrank two forms, as r²SCAN puts rutile above anatase, and hcp Co above bcc."], "caution": "Some of these results are doubtful; see the notes after them.", "values": {"net_doping_per_cm3": [1e+18, 1e+19, 1e+20, 1e+21], "seebeck_coefficient_microvolt_per_K": {"300 K": [-4, -5, -8, -46], "600 K": [-6, -7, -17, -72], "900 K": [-11, -12, -25, -87]}, "seebeck_coefficient_with_scattering_by_density_of_states_microvolt_per_K": {"300 K": [2, 1, -2, 9], "600 K": [18, 17, 12, -3], "900 K": [27, 26, 23, -7]}, "seebeck_coefficient_by_axis_microvolt_per_K": {"best conducting": {"300 K": [-4, -5, -13, -52], "600 K": [-9, -11, -28, -84], "900 K": [-19, -21, -42, -105]}, "second": {"300 K": [-35, -34, -31, -20], "600 K": [-52, -52, -52, -39], "900 K": [-57, -57, -61, -56]}, "third": {"300 K": [35, 36, 41, -90], "600 K": [53, 54, 55, -99], "900 K": [50, 50, 47, -82]}}, "conductivity_over_relaxation_time_1e18_per_ohm_m_s": {"300 K": [25, 25, 26, 51], "600 K": [27, 27, 28, 52], "900 K": [31, 31, 32, 54]}, "conductivity_over_relaxation_time_by_axis_1e18_per_ohm_m_s": {"best conducting": {"300 K": [33, 33, 34, 84], "600 K": [36, 36, 37, 85], "900 K": [42, 42, 43, 87]}, "second": {"300 K": [25, 25, 28, 51], "600 K": [25, 26, 28, 50], "900 K": [27, 27, 29, 49]}, "third": {"300 K": [19, 19, 16, 17], "600 K": [21, 21, 19, 21], "900 K": [26, 26, 24, 25]}}, "undoped_seebeck_coefficient_microvolt_per_K": {"300 K": -4, "600 K": -6, "900 K": -11}, "undoped_seebeck_coefficient_with_scattering_by_density_of_states_microvolt_per_K": {"300 K": 2, "600 K": 18, "900 K": 27}, "undoped_seebeck_coefficient_by_axis_microvolt_per_K": {"best conducting": {"300 K": -4, "600 K": -9, "900 K": -19}, "second": {"300 K": -35, "600 K": -52, "900 K": -57}, "third": {"300 K": 35, "600 K": 53, "900 K": 50}}, "undoped_conductivity_over_relaxation_time_1e18_per_ohm_m_s": {"300 K": 25, "600 K": 27, "900 K": 31}, "undoped_conductivity_over_relaxation_time_by_axis_1e18_per_ohm_m_s": {"best conducting": {"300 K": 33, "600 K": 36, "900 K": 42}, "second": {"300 K": 25, "600 K": 25, "900 K": 27}, "third": {"300 K": 19, "600 K": 21, "900 K": 26}}, "undoped_carriers_of_each_sign_per_cm3": {"300 K": 1.7e+20, "600 K": 1.9e+20, "900 K": 2.4e+20}, "fermi_level_above_the_conduction_band_bottom_eV": {"300 K": [0.12, 0.12, 0.15, 0.35], "600 K": [0.11, 0.12, 0.14, 0.34], "900 K": [0.1, 0.11, 0.13, 0.32]}, "conductivity_mass_in_electron_masses": {"300 K": [0.4, 0.4, 0.41, 0.56], "600 K": [0.43, 0.43, 0.45, 0.56], "900 K": [0.48, 0.48, 0.49, 0.58]}, "seebeck_mass_in_electron_masses": {"300 K": [0.73, 0.73, 0.71, 1.6], "600 K": [0.79, 0.79, 0.81, 1.4], "900 K": [0.95, 0.95, 0.98, 1.4]}, "highest_power_factor_over_relaxation_time_1e10_W_per_m_K2_s": {"300 K": 11, "600 K": 27, "900 K": 41}, "doping_at_that_power_factor_per_cm3": {"300 K": 1e+21, "600 K": 1e+21, "900 K": 1e+21}, "seebeck_coefficient_at_that_power_factor_microvolt_per_K": {"300 K": -46, "600 K": -72, "900 K": -87}, "overlap_of_these_bands_eV": 0.31}, "structure": {"cell": {"a": 4.563, "b": 4.567, "c": 5.584, "beta": 114.92}, "sites": [["Rh", "4e", 0.2, 0.1432, 0.3802], ["Si", "4e", 0.2851, 0.646, 0.5555]], "relaxed_in": "r²SCAN", "starting_structure": "a measured one from the Crystallography Open Database"}, "ground_state": {"method": "r²SCAN", "program": "dft", "energy_above_hull_meV_per_atom": 24, "magnetic_order": "none"}, "notes_on_the_results": {"notes": ["The bands are r²SCAN's, corrected by a fit to HSE06's own levels at 62 k-points. Near the edges the fit misses a point that is left out of it by about 6 meV, on average.", "The bands have an overlap of 0.31 eV, against an overlap of 0.40 eV in r²SCAN with spin–orbit coupling. A narrow gap or an overlap can change much with the method, and these results with it. HSE06 was made self-consistent on a thin k-mesh, which can widen a narrow gap by about 0.05 eV.", "Within 0.3 eV of their bottom, the conduction bands have minima at Γ (one valley).", "If the real crystal has a gap, even HSE06 may leave it too narrow or closed, since the structure was relaxed without one, which can move the bonds that set it.", "The undoped crystal's own electrons and holes change the coefficient by 10 μV/K or more up to 10²⁰ per cm³ at 300 K, up to 10²⁰ at 600 K and up to 10²¹ at 900 K, and the second set's often at heavier doping and lower temperature too. Those values hang on the overlap, and on giving electrons and holes the same relaxation time.", "The undoped values hang on the overlap, and the coefficient above all on the assumption that electrons and holes have the same relaxation time. At 300, 600 and 900 K the two sets disagree even in its sign, so the bands alone don't settle it.", "The highest power factor is sought among the dopings of 10¹⁷ to 10²¹ per cm³ that give the coefficient the carriers' own sign, and leave the Fermi level within 0.5 eV of the overlap. At 300, 600 and 900 K it is still rising at one of those limits. At 300, 600 and 900 K its coefficient is under 100 μV/K in size, so the carriers' own conduction of heat would leave a poor thermoelectric.", "The remaining notes are on the crystal's structure and ground state.", "The crystal lies 24 meV per atom above another structure of this formula, one from the Materials Project in space group Pnma."]}, "run_times": {"this_property": ["r²SCAN+SOC single point with band energies, 8 runs (8 atoms, 504 k-points): from 15 s (bands at 17 k-points) to 26 s (bands at 133 k-points) on 16 vCPUs (AMD EPYC), summing to 2.8 min.", "Gaussian-process model of a hybrid's correction to the bands, 3 runs: 1 s each on 4 vCPUs (AMD EPYC), summing to 3 s.", "HSE06+SOC single point with band energies, 2 runs (8 atoms, 36 k-points, light settings): 45 s (bands at 20 k-points) and 63 s (bands at 28 k-points) on 16 vCPUs (AMD EPYC).", "BoltzTraP2, band interpolation and Boltzmann transport (8 atoms, 7 bands, 635 irreducible k-points): 8 s on 4 vCPUs (AMD EPYC).", "BoltzTraP2, band interpolation and search for valleys (8 atoms, 7 bands, 635 irreducible k-points): 5 s on 4 vCPUs (AMD EPYC).", "Together these used 74 vCPU-minutes."]}}